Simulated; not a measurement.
{"formula": "NaI3O8", "space_group": "P-4", "property": "point defect", "of": {"defect": "interstitial Li"}, "method": {"name": "r²SCAN supercell at one k-point, searched from several starting structures in PBEsol, corrected for its size, and set against HSE06's band edges", "program": "VASP 6.6.1, with our DFT code for the band edges and the permittivity, and pydefect 0.10.1 for the correction"}, "notes": ["Charges from +1 to −1 were calculated, in a supercell of 48 atoms whose images lie 10.0 Å apart. There, at one mean-value k-point, away from Γ, VASP relaxed seven defect structures with PBEsol, and then, with r²SCAN, the best at each charge that the defect held. A relaxation stops, often at its first step in the second functional, once it is predicted to gain under 4 meV more in the first or 8 meV in the second, and that gain is counted. One that runs out of steps may have up to 50 meV left. The size correction (after Kumagai and Oba) uses a static permittivity of 7.1 to 17.6 by axis.", "Only its likeliest places were calculated, so a lower one may have been missed. Only the nearest neighbours are listed, so longer bonds may be left out. HSE06 often makes so wide a gap too narrow, by a few tenths of an eV or, in the widest, by over 2 eV, so levels may lie further from one edge or both than is given, and one just inside the true gap may be missed. The edges' error also passes into the formation energies of charged states, and of those with a shallow or localised carrier.", "The remaining notes are on the crystal's structure and ground state.", "The gap in r²SCAN is typically 20 to 30% too narrow, by our tests."], "caution": "Some of these results are doubtful; see the notes after them.", "structure": {"cell": {"a": 8.15, "c": 5.766}, "sites": [["Na", "1a", 0, 0, 0], ["Na", "1c", 0.5, 0.5, 0], ["I", "2g", 0, 0.5, 0.1059], ["I", "4h", 0.23, 0.2482, 0.613], ["O", "4h", 0.0133, 0.2257, 0.6583], ["O", "4h", 0.0891, 0.7343, 0.1412], ["O", "4h", 0.1675, 0.4472, 0.3017], ["O", "4h", 0.2682, 0.4272, 0.7873]], "relaxed_in": "r²SCAN", "starting_structure": "a calculated one from the Materials Project"}, "values": {"host_band_gap_eV": 4.65, "stable_charges": [1], "further_charges_may_be_stable": true, "transition_levels": [], "formation_energy_with_fermi_level_at_valence_band_top_eV": {"+1": -1.05}, "formation_energy_with_fermi_level_in_mid_gap_eV": 1.28, "growth_for_these_energies": {"chemical_potentials_from_elements_at_0_K_eV": {"Li": -4.13}, "in_equilibrium_with": ["solid NaIO₃ from the Materials Project", "solid LiIO₃ from the Materials Project"]}}, "ground_state": {"method": "r²SCAN", "program": "our DFT code", "energy_above_hull_meV_per_atom": 0, "magnetic_order": "none"}, "notes_on_the_results": {"notes": ["Aligned by the mean electrostatic potential, HSE06's valence-band top lies 0.65 eV below r²SCAN's, and its conduction-band bottom 0.29 eV above r²SCAN's, whose gap is 3.72 eV with the supercell's settings. These values leave out spin–orbit coupling, which narrows the ground state's gap by 0.09 eV. Unless it is said below, a deep level stays put while those edges move, so its depth changes by that edge's shift.", "At a charge of +1, it has 4 O at 1.97 to 2.17 Å. At a charge of −1, it has 4 O at 1.93 to 2.06 Å, and one O atom has moved 1.2 Å towards it.", "By these energies the crystal can't form from I₂ and O₂ at 1000 K and 1 bar (−1.06 eV for I and −1.10 eV for O), so the growth that needs the least of those gases is taken, whether or not it is the best. From its element at 0 K, whatever else that would form, it costs 4.13 eV less.", "At a charge of −1 the defect has more electrons than its kind usually holds. The extra electrons may be trapped on the host's atoms beside it, and no run shows whether they would be lower if trapped far away.", "At a charge of −1, but for the move of the conduction-band bottom to HSE06's, electrons are bound hardly more deeply than in the perfect crystal, if at all, and may lie on the host. So that charge isn't counted. Whether a charge more negative than +1 is stable isn't known, since that turns on an energy that this method can't give.", "These numbers aren't settled, and are only for information. With the Fermi level at the valence-band top, the formation energy came out at 2.54 eV at a charge of 0 and 4.77 eV at −1. Counted from the valence-band top, the runs put the level (+1/−1) at 2.91 eV.", "With the Fermi level less than 1.05 eV above the valence-band top its energy is below zero, so it would form until it had pushed the Fermi level back."], "on_the_method": {"known_error": "This sort of defect wasn't checked systematically, but donors' levels deeper than 0.1 eV were 0.4 eV from measured ones on average, and anion vacancies' 0.6 eV; formation energies were 0.5 eV off for Schottky and Frenkel pairs, nearly all in halides, and a like calculation of neutral oxygen vacancies was 0.8 eV off."}}, "run_times": {"this_property": ["Our DFT code, r²SCAN single point (24 atoms, 24 k-points): 20 s on 4 vCPUs (Intel Xeon).", "Our DFT code, HSE06 single point with band energies (24 atoms, 16 k-points, bands at 2 k-points): 1.9 min on 16 vCPUs (AMD EPYC).", "Our DFT code, r²SCAN single point with band energies (24 atoms, 54 k-points, bands at 4 k-points): 25 s on 4 vCPUs (AMD EPYC).", "Our DFT code, r²SCAN DFPT Γ-point phonons, permittivity and Born charges with their ground state (24 atoms, 24 k-points, 96-point k-mesh for the field's response in a reduced basis): 22 min on 16 vCPUs (Intel Xeon).", "pydefect, finite-size charge corrections, 7 runs: 1 to 4 s each on 4 vCPUs, summing to 15 s.", "Its runs, timed or not, include those on the perfect crystal, and any on an element, but not those behind its hull of competing phases."]}}